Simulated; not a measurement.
{"formula": "LaYS3", "space_group": "P2_1/m", "property": "refractive index and optical absorption", "method": {"name": "r²SCAN by independent particles, moved to HSE06's gap, without excitons, local fields, phonons or spin–orbit coupling", "program": "dft", "known_error": "In our tests on 54 crystals with direct gaps over 1.2 eV, it missed the refractive index measured below the gap by 3% on average, while Abbe numbers were about a quarter too high, and absorption near the edge was often only half the measured."}, "notes": ["r²SCAN misplaces the f levels of La, so the transitions from or to them are unreliable.", "The onsets share the error of HSE06's gap. In our tests on 150 semiconductors to which it gave 1 to 4 eV, HSE06 missed the measured gap by 0.3 eV on average, and was up to about 1 eV too narrow in ionic ones.", "The remaining notes are on the crystal's structure and ground state.", "The gap in r²SCAN is typically 20 to 30% too narrow, by our tests."], "caution": "Some of these results are doubtful; see the notes after them.", "values": {"refractive_index_at_long_wavelengths": 2.55, "electronic_permittivity": 6.48, "refractive_index_at_589_nm": 2.74, "refractive_index_at_589_nm_by_polarisation": {"nearly perpendicular to the ab plane": 2.73, "along b": 2.73, "at 4° from a": 2.75}, "birefringence_at_long_wavelengths": 0.016, "birefringence_at_589_nm": 0.026, "abbe_number": null, "onset_of_direct_absorption_at_1_per_μm_eV": 2.46, "onset_above_band_gap_eV": 0.93, "onset_of_direct_absorption_at_10_per_μm_eV": 3.45, "direct_absorption_at_589_nm_per_μm": 0.19, "efficiency_of_an_ideal_solar_cell_0.5_μm_thick_by_direct_absorption_percent": 9.5}, "structure": {"cell": {"a": 11.136, "b": 4.028, "c": 21.773, "beta": 101.27}, "sites": [["La", "2e", 0.0912, 0.25, 0.364], ["La", "2e", 0.1998, 0.25, 0.0369], ["La", "2e", 0.309, 0.25, 0.2332], ["La", "2e", 0.698, 0.25, 0.2668], ["Y", "2e", 0.03, 0.25, 0.8502], ["Y", "2e", 0.1799, 0.25, 0.5462], ["Y", "2e", 0.4469, 0.25, 0.9165], ["Y", "2e", 0.523, 0.25, 0.5876], ["S", "2e", 0.0372, 0.25, 0.2297], ["S", "2e", 0.1249, 0.25, 0.663], ["S", "2e", 0.255, 0.25, 0.8233], ["S", "2e", 0.3636, 0.25, 0.4644], ["S", "2e", 0.453, 0.25, 0.134], ["S", "2e", 0.4935, 0.25, 0.7202], ["S", "2e", 0.6438, 0.25, 0.0137], ["S", "2e", 0.6575, 0.25, 0.4016], ["S", "2e", 0.7484, 0.25, 0.6732], ["S", "2e", 0.795, 0.25, 0.8649], ["S", "2e", 0.914, 0.25, 0.5363], ["S", "2e", 0.9423, 0.25, 0.0565]], "relaxed_in": "r²SCAN", "starting_structure": "a calculated one from the Materials Project"}, "ground_state": {"method": "r²SCAN", "program": "dft", "energy_above_hull_meV_per_atom": 0, "magnetic_order": "none"}, "notes_on_the_results": {"notes": ["Every transition is moved up by 0.43 eV, which makes the least direct gap 1.54 eV, as in HSE06. That is also its band gap.", "The transition across r²SCAN's least direct gap, at Γ, is forbidden or nearly so: its Kane energy 2|p|²/m is under 0.01 eV. The first transition at that point whose mean Kane energy is 1 eV or more lies 1.87 eV higher.", "Direct absorption that is under 1 per μm, but can still matter in a thick piece, begins at the least direct gap of 1.54 eV.", "Some polarisation reaches 1 per μm at 2.37 eV, and at 2.60 eV all of them do, a spread of 0.24 eV. The first polarisation lies at 14° from a and the last along b, 90° apart.", "Up to 9 eV, the mean ε₂, smoothed, has a peak of 9.7 at 6.4 eV.", "Light of 589 nm lies above the direct gap, so the index there is the real part of a complex one, which we haven't tested and which can change fast with the wavelength. The mean index rises by 0.1661 from 656 to 486 nm, for an Abbe number of 10.5, which doesn't count, since the crystal absorbs at or near those wavelengths.", "Sunlight (AM1.5G) offers 27.7 mA/cm² above the band gap of 1.54 eV, of which a film 500 nm thick on a mirror, with no reflection at its front, absorbs 8.6. With only the radiative loss of a perfect absorber with that gap, a film's efficiency would be 9.5%."]}, "run_times": {"this_property": ["HSE06 single point with band energies (40 atoms, 6 k-points, bands at 3 k-points): 45 s on 32 vCPUs (AMD EPYC).", "r²SCAN single point with independent-particle optics, 2 runs (40 atoms, 16 k-points): 42 s (1 k-point for the optics, 194 empty bands) and 18 min (311 empty bands) on 16 vCPUs (AMD EPYC).", "Together these used 5.3 vCPU-hours."]}}